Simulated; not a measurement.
{"series": "Impurities in place of the oxide's cation in the middle of the oxide, in a stack of orthorhombic Hf₀.₅Zr₀.₅O₂ between W(001) electrodes, by the element", "what_changes": "the element", "about": "These values are gathered from the members' own records, and the series may have further members that aren't given here. A pair of members is compared in the methods that have both. The methods disagree on it if two put it in opposite orders, each by more than any stated margin, and it's otherwise too close to tell if one is within that margin. Signs are counted likewise. A percentage is null where the mean size is within the margin. Agreement between methods doesn't show that they're right.", "quantities": [{"quantity": "the formation energy at the electrode's Fermi level, with atoms from their elements, in eV", "methods_and_checks": ["Plane-wave PAW DFT, with waves that fade out about a cutoff of 510 eV and end at 561, a shifted 2×2×1 k-mesh and 0.2 eV of Gaussian smearing, extrapolated to none. The meta-GGA r²SCAN relaxed all the atoms, and so did the screened hybrid HSE06 for a defect that was put over 3.5 Å into the oxide. The other values, with the meta-GGA LAK's and the GGA PBEsol's, are single points on r²SCAN's structures. Each functional's last run had a search for lower electronic states, and a free spin unless a note says otherwise. A hybrid gives the oxide the widest gap of these, and is the least suited to the metal. Against 10 measured barriers for electrons, in stacks with stoichiometric interfaces, HSE06 was 1.34 eV off on average (42% of their size), mostly too low. That failed our check, as it did no better between like cases than predicting no change. Against 8 measured barriers for electrons, in stacks with oxidised interfaces, HSE06 was 0.80 eV off on average (25% of their size), mostly too low. That failed our check, as it did no better between like cases than predicting no change. A defect's shift of the barrier had the measured sign in 9 of 9 cases in HSE06, as a median over sites, though 7 of those medians were under 0.1 eV. No formation energy or size of a shift was checked. The cell is neutral, so any charge on the defect comes from the electrodes, whose Fermi level sets it. Every value is for this cell's 7.5 × 10¹³ defects per cm², with no correction to a lone defect. Inside the oxide that density favours smaller charges, lowers a positive defect's levels and raises a negative one's. No value has vibrations or temperature. At interface 2 the electrode has drawn O outwards, so that the oxide's outer layers there are rebuilt and have O vacancies of their own. The site lies 8.2 Å from the electrode's outer plane at interface 2, in the orthorhombic Hf₀.₅Zr₀.₅O₂, where Zr182 had seven O."], "members": [{"member": "Al", "note": "Its charge state is −1 in HSE06, LAK and r²SCAN.", "HSE06": 1.88, "LAK": 1.75, "r²SCAN": 1.81}, {"member": "La", "note": "Its charge state is −1 in HSE06, LAK and r²SCAN.", "HSE06": 0.24, "LAK": 0.55, "r²SCAN": 0.22}], "agreement": {"margin": 0.05, "all methods": {"on_each_member's_sign": {"agree": 2, "disagree": 0}, "on_each_pair's_order": {"agree": 1, "disagree": 0}}, "LAK against HSE06": {"on_each_member's_sign": {"agree": 2, "disagree": 0}, "on_each_pair's_order": {"agree": 1, "disagree": 0}, "mean_difference": 0.09, "mean_absolute_difference_as_percent_of_the_mean_size": 20.8, "mean_absolute_difference_in_changes_between_members_as_percent_of_their_mean_size": 26.8}, "r²SCAN against HSE06": {"on_each_member's_sign": {"agree": 2, "disagree": 0}, "on_each_pair's_order": {"agree": 1, "disagree": 0}, "mean_difference": -0.045, "mean_absolute_difference_as_percent_of_the_mean_size": 4.2, "mean_absolute_difference_in_changes_between_members_as_percent_of_their_mean_size": 3.0}}}]}